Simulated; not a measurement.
{"formula": "Fe5Ir4", "space_group": "I4/mmm", "property": "magnetocrystalline anisotropy and orbital moments", "method": {"name": "r²SCAN with spin–orbit coupling, in the projected form, by second variation, summed by tetrahedra", "program": "dft", "known_error": "On 20 ferromagnetic metals in our tests, given their measured structures and orders, it had the measured easy direction for 16 and the anisotropy constant within a factor of two for 10, but another order can reverse its sign. r²SCAN has no unique form for spins that can tilt. On 60 random magnets with small cells, in the DFT code but with smearing, older PAW data and coarser k-meshes, the spin–orbit part in its multicollinear form, which we trust less, differed from the projected form's by a median of 21%, and had the other sign for 6. In the projected form, second variation came within 10% of self-consistent runs for 56 of the 58 of those that had both."}, "notes": ["With so heavy an element, second variation can be a third off a self-consistent result.", "The anisotropy is for 0 K, and includes the dipolar energy. We haven't tested the orbital moments against measurements.", "The remaining notes are on the crystal's structure and ground state.", "r²SCAN puts the magnetic metals Cr, Fe and Co too low in energy beside many of their compounds, so one that has been made can seem unstable, most of all where that element is among its competing phases.", "r²SCAN can give a metal moments that are too large, or that the real one lacks, and can choose the wrong order."], "caution": "The crystal's structure or ground state is in some doubt; see the notes after the results.", "values": {"anisotropy_constant_MJ_per_m3": 14.7, "anisotropy_energy_meV_per_magnetic_atom": 2.2, "easy_axis": "c", "hard_axis": "b", "direction_is_clear_of_the_k_point_error": true, "orbital_moments_μB": {"spins along c": {"Fe1": 0.081, "Fe2": 0.083, "Ir": 0.018}, "spins along a": {"Fe1": 0.079, "Fe2": 0.075, "Ir": -0.008}}}, "structure": {"cell": {"a": 8.178, "c": 3.552}, "sites": [["Fe", "2a", 0, 0, 0], ["Fe", "8i", 0.3333, 0, 0], ["Ir", "8h", 0.3368, 0.3368, 0]], "relaxed_in": "r²SCAN", "starting_structure": "a calculated one from the Alexandria database"}, "ground_state": {"method": "r²SCAN", "program": "dft", "energy_above_hull_meV_per_atom": 138, "magnetic_order": "antiferromagnetic"}, "notes_on_the_results": {"notes": ["In the calculated order, spins are parallel out to 2.62 Å, and opposed in half of the Fe1–Fe2 pairs at 2.73 Å and in none of the Fe2–Fe2 pairs at 2.73 Å. An element's sites are numbered as they come in the structure. The real crystal's pattern can be another.", "Spin–orbit coupling is added to the collinear state by second variation. In r²SCAN the spin moments within atomic spheres are Fe1 ±2.85; Fe2 ±3.11 and ±3.08; Ir ±0.11 μB.", "The easiest direction is c. Spins along a cost 2.18 meV per magnetic atom more, and along b, the hardest, 2.37. The barrier between the first two is K = 14.68 MJ/m³, to within about 0.19 from the k-points and how they are summed. The order has less symmetry than the crystal, and these directions are for one of its domains.", "In meV per magnetic atom, the energy along a less that along c is made of +2.17 from spin–orbit coupling in second variation with smearing, −0.01 from removing the smearing and +0.02 from the dipolar fields between the atoms (without a sample's shape). Half the change in each element's spin–orbit energy is Fe +0.02, Ir +1.64. That splits what two elements cause together equally between them, and would add up to the first part if second order were exact.", "Orbital moments are means over a site's atoms, projected on orthogonalised (Löwdin) atomic orbitals, in second variation, and positive where parallel to the atom's spin.", "The dipolar part is summed over the spin density of the run without spin–orbit coupling. It leaves out each atom's field on itself, taking an atom to be all the points that lie nearest to it.", "In its projected form, r²SCAN sees the spin density only along the direction that is being tested, so a tilt of the spins away from that direction has no exchange field.", "The finest k-mesh has 2,200 points. The directions' energies are summed on it by tetrahedra, which have no smearing but converge more slowly with the k-mesh. The density, the spin and orbital moments and the elements' shares have a Gaussian smearing of 0.1 eV. The PAW data and the cutoff, of 627 eV, are the defaults of the DFT code.", "The remaining notes are on the crystal's structure and ground state.", "In its magnetic order, a distortion strains the crystal by up to 0.6% and shifts atoms by up to 0.01 Å, which is averaged out in the structure that is given."]}, "run_times": {"this_property": ["r²SCAN single point (18 atoms, 275 k-points, spin-polarised): 37 s on 8 vCPUs (Intel Xeon).", "NumPy and SciPy, dipolar sum over the spin density: 8 s on 8 vCPUs (Intel Xeon).", "r²SCAN single point with force-theorem magnetic anisotropy, continued from the converged state (18 atoms, 275 k-points, 2,200-point k-mesh for the non-self-consistent bands, spin-polarised): 14 min on 8 vCPUs (Intel Xeon).", "Together these used 1.9 vCPU-hours."]}}